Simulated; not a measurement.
{"formula": "Tl2Hg3Te4", "space_group": "C2/c", "property": "relaxed structure and ground state", "method": {"name": "optB88-vdW", "program": "VASP 6.6.1", "in_general": "The crystal is relaxed with density functional theory in VASP, a plane-wave PAW code, using optB88-vdW, a nonlocal van der Waals functional, with spin. DFT starts from a learned potential's guess (PET-MAD or PET-OMat) where that lies near the starting structure, and from the starting structure too where the guess goes far. A few collinear magnetic orders are tried wherever a moment survives, and the relaxation keeps the starting symmetry unless such an order lowers it. All this is at 0 K, for perfectly ordered crystals, without zero-point energy, spin–orbit coupling or a Hubbard U. VASP gives the energies, forces and stresses, and our own optimiser moves the atoms and the cell, with the stress corrected for the finite cutoff.", "caveats": ["Spin–orbit coupling, which is left out, may narrow or close this gap. In our tests on 202 insulators with thallium, pooled over methods from PBE and r²SCAN to hybrids and G₀W₀, it took 0.15 eV off the gap in the median, and up to 1.0."]}, "values": {"volume_Å3_per_atom": 33.59, "density_g_per_cm3": 8.35, "formation_energy_eV_per_atom": -0.163, "band_gap_eV": 0.54, "least_direct_gap_eV": 0.54, "magnetic_order": "none"}, "structure": {"cell": {"a": 12.935, "b": 7.537, "c": 14.054, "beta": 118.05}, "sites": [["Tl", "8f", 0.1568, 0.0868, 0.0438], ["Hg", "4e", 0, 0.1417, 0.25], ["Hg", "8f", 0.0563, 0.3746, 0.6522], ["Te", "8f", 0.108, 0.3652, 0.439], ["Te", "8f", 0.1882, 0.0961, 0.7715]], "relaxed_in": "optB88-vdW", "starting_structure": "a measured one from the Crystallography Open Database", "before_relaxation": {"space_group": "C2/c", "cell": {"a": 12.648, "b": 7.357, "c": 13.701, "beta": 117.48}, "sites": [["Tl", "8f", 0.1516, 0.0912, 0.0383], ["Hg", "4e", 0, 0.1381, 0.25], ["Hg", "8f", 0.0692, 0.3858, 0.6519], ["Te", "8f", 0.1053, 0.3702, 0.4337], ["Te", "8f", 0.185, 0.0987, 0.7702]]}}, "measured": ["Measured at an unlisted temperature: a = 12.648 Å, b = 7.357 Å, c = 13.701 Å and β = 117.48° (Johnsen et al., Chemistry of Materials, 2011; COD 4000819). The relaxed volume is 6.9% larger. In the measured cell, the relaxed fractional coordinates put every atom within 0.19 Å of its measured place."], "notes_on_the_results": {"notes": ["Relaxed Tl₂Hg₃Te₄: space group C2/c, 18 atoms in the primitive cell, 33.59 Å³ per atom, 8.35 g/cm³", "Neighbours: Tl has 4 Te at 3.33 to 3.65 Å and 1 Hg at 3.57 Å [TlTe₄, all to one side, with angles of 63 to 153°; 2 more Te at 4.03 to 4.12 Å]. Hg1 has 4 Te (2 at 2.89 and 2 at 2.92 Å) [HgTe₄ tetrahedron, angles 104 to 118°]. Hg2 has 4 Te (2 at 2.73, 1 at 3.36 and 1 at 3.40 Å, the nearest two 165° apart) and 1 Tl at 3.57 Å [HgTe₄, with angles of 74 to 165°]. Te1 has 3 Hg (1 at 2.73, 1 at 2.89 and 1 at 3.36 Å, the nearest two 93° apart) and 2 Tl at 3.38 and 3.65 Å. Te2 has 3 Hg (1 at 2.73, 1 at 2.92 and 1 at 3.40 Å, the nearest two 99° apart) and 2 Tl at 3.33 and 3.40 Å. The shortest Hg–Hg distance is 3.67 Å and Tl–Tl 3.87 Å.", "DFT ends in this structure both from the starting structure and from a learned potential's guess.", "Formation energy: −0.163 eV per atom, from hcp Tl (space group P6_3/mmc), β-Hg (space group I4/mmm; optB88-vdW puts this form 26 meV per atom lower than α-Hg) and trigonal Te (space group P3_121).", "Magnetism: no moments survive from a start with parallel spins.", "Band gap (optB88-vdW): 0.54 eV, direct, at Γ. Spin–orbit coupling, which is left out, may narrow or close this gap. In our tests on 202 insulators with thallium, pooled over methods from PBE and r²SCAN to hybrids and G₀W₀, it took 0.15 eV off the gap in the median, and up to 1.0."]}, "run_times": {"this_calculation": ["VASP, optB88-vdW single point, 4 runs (18 atoms): from 2.7 min (15 k-points, spin-polarised, light settings) to 10 min (4×4×4 k-mesh) on 32 vCPUs (AMD EPYC), summing to 25 min.", "The learned potential PET-OMat, finite-difference Hessian to precondition DFT's relaxation, 3 runs (18 atoms): 8 to 13 s each on 4 vCPUs (AMD EPYC), summing to 33 s.", "VASP, optB88-vdW relaxation, 3 runs (18 atoms): from 10 min (48 k-points, 3 steps) to 12 min (15 k-points, 7 steps) on 32 vCPUs, summing to 33 min.", "VASP, optB88-vdW single point with band energies (18 atoms, 48 k-points, bands at 97 k-points): 15 min on 32 vCPUs (AMD EPYC).", "Together these used 39 vCPU-hours."]}}